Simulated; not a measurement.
{"formula": "InGa3O6", "space_group": "P-1", "property": "point defect", "of": {"defect": "In vacancy"}, "method": {"name": "HSE06 supercell at one k-point, with the atoms held where r²SCAN left them after a search in PBEsol, and corrected for its size", "program": "VASP 6.6.1, with our DFT code for the band gap and the permittivities, and pydefect 0.10.1 for the correction", "known_error": "This sort of defect wasn't checked systematically, but donors' levels deeper than 0.1 eV were 0.3 eV from measured ones on average, and anion vacancies' 0.5 eV; it binds localised holes less deeply than our study in r²SCAN, by up to 2 eV in the widest gaps."}, "notes": ["Charges from +3 to −3 were calculated, in a supercell of 80 atoms whose images lie 9.7 Å apart. There, at one mean-value k-point, away from Γ, VASP relaxed 72 defect structures with PBEsol, and then, with r²SCAN, the best at each charge that the defect held. A relaxation stops, often at its first step in the second functional, once it is predicted to gain under 4 meV more in the first or 8 meV in the second, and that gain is counted. One that runs out of steps may have up to 50 meV left. The size correction (after Kumagai and Oba) uses a static permittivity of 9.4 to 12.1 by axis.", "Only the nearest neighbours are listed, so longer bonds may be left out.", "The remaining notes are on the crystal's structure and ground state.", "The gap in r²SCAN is typically 20 to 30% too narrow, by our tests."], "caution": "Some of these results are doubtful; see the notes after them.", "values": {"host_band_gap_eV": 3.76, "stable_charges": null, "transition_levels": [{"charges": "+3/+1", "above_valence_band_eV": null, "below_conduction_band_eV": null}, {"charges": "+1/-2", "above_valence_band_eV": null, "below_conduction_band_eV": null}, {"charges": "-2/-3", "above_valence_band_eV": 2.4, "below_conduction_band_eV": 1.36}]}, "structure": {"cell": {"a": 6.289, "b": 6.498, "c": 6.677, "alpha": 72, "beta": 61.95, "gamma": 75.79}, "sites": [["In", "2i", 0.0768, 0.3118, 0.195], ["Ga", "2i", 0.1081, 0.1729, 0.7089], ["Ga", "2i", 0.4052, 0.8117, 0.2941], ["Ga", "2i", 0.4222, 0.6883, 0.8169], ["O", "2i", 0.0628, 0.6664, 0.0614], ["O", "2i", 0.1295, 0.9665, 0.2635], ["O", "2i", 0.2392, 0.3233, 0.4042], ["O", "2i", 0.3013, 0.6778, 0.6035], ["O", "2i", 0.3683, 0.0101, 0.7688], ["O", "2i", 0.4555, 0.3527, 0.9321]], "relaxed_in": "r²SCAN", "starting_structure": "an ordered model of a disordered alloy, made by putting other elements into a structure from the Materials Project or the Crystallography Open Database and relaxing it with the learned potential PET-OMat"}, "ground_state": {"method": "r²SCAN", "program": "our DFT code", "energy_above_hull_meV_per_atom": 12, "magnetic_order": "none"}, "notes_on_the_results": {"notes": ["VASP then ran HSE06 on five of the defect's structures and on the perfect cell, with the atoms held. Those are the states that were stable in r²SCAN or might become so, and the hybrid hasn't tested any other charge. The valence-band top is the perfect cell's highest level, moved by r²SCAN's step from its k-point to the true top, and the gap of 3.8 eV is HSE06's by our DFT code.", "As the Fermi level rises through the gap, the defect's charge seems to go from +3 to +1, then −2, then −3. (+3/+1) isn't settled: at a charge of +2, no state was found that holds its electron, but with a calculated band mass of 0.25 free-electron masses that would be bound too tightly for a hydrogen-like model. Whatever that state's energy, the charges +3 and +1 cross 0.04 eV above the valence-band top and 3.72 eV below the conduction-band bottom. The charge of +1 may not be stable at all, since the state at a charge of +2 may lie lower. (+1/−2) isn't settled: at a charge of −1, a further hole may well be held like the one before it, but this method can't show by how much. The charge of +1 may not be stable at all, since the state at a charge of −1 may lie lower. (−2/−3) lies 2.40 eV above the valence-band top and 1.36 eV below the conduction-band bottom.", "Counting from the valence-band top, the study from r²SCAN's energies, in the same gap, has (+3/+1) unsettled at 0.27 eV; (+1/−2) unsettled at 1.61 eV; (−2/−3) at 2.76 eV. That study's energy at a charge of −2 isn't plain r²SCAN's, whose self-interaction tends to spread a carrier. The trapped hole's energy is taken from its orbital, as calculated in the same structure without that carrier. Not all of that study's levels are settled.", "At a charge of −3, its 6 nearest O (at first 2.11 to 2.22 Å away) move by up to 0.2 Å outwards. At a charge of −2, with one unpaired electron and 84% of the atoms' spin on one O, its 6 nearest O (at first 2.11 to 2.22 Å away) move by up to 0.2 Å outwards. At a charge of +1, one O atom nearby moves 2.2 Å, into the empty site, and then has 2 O at 1.40 to 1.50 Å. At a charge of +3, one O atom nearby moves 2.0 Å, into the empty site, and then has 2 O at 1.23 to 1.46 Å, while one other O atom moves 1.1 Å towards the site.", "At a charge of +3, HSE06 leaves a force of 1.3 eV/Å, net of any in the perfect cell, on an atom, so that state might gain up to some tenths of an eV by relaxing. With self-interaction taken out, the study in r²SCAN traps a hole 2.76 eV from the valence-band top, at a charge of −2. Methods can differ by half an eV or more on such a carrier, even on one structure.", "At a charge of −1 at least one starting structure didn't settle, or rearranged the whole cell, and is left out. At a charge of −1 or above, the vacancy's holes can bond the anions around it in many ways. So further starting structures brought those anions together, or moved one towards the empty site. The most promising new structures, if any, were also relaxed in r²SCAN, and count where it finds them clearly lower. A still lower one isn't ruled out.", "These further numbers aren't settled. By HSE06's own states, at +3, +1, −2 and −3, (+1/−2) lies 1.84 eV above the valence-band top.", "The study in r²SCAN has these doubts, which the hybrid hasn't tested. With the Fermi level at the valence-band top, Ga on In's site and a distant vacancy of Ga together cost 3.2 eV less, so there this vacancy may turn into such a pair.", "HSE06 often makes so wide a gap too narrow, by a few tenths of an eV or, in the widest, by over 2 eV, so levels may lie further from one edge or both than is given, and one just inside the true gap may be missed."]}, "run_times": {"this_property": ["Our DFT code, r²SCAN single point (20 atoms, 48 k-points): 10 s on 4 vCPUs (AMD EPYC).", "Our DFT code, HSE06 single point with band energies (20 atoms, 48 k-points, bands at 3 k-points): 2.9 min on 16 vCPUs (AMD EPYC).", "Our DFT code, r²SCAN single point with band energies (20 atoms, 100 k-points, bands at 4 k-points): 9 s on 16 vCPUs (AMD EPYC).", "Our DFT code, r²SCAN DFPT Γ-point phonons, permittivity and Born charges with their ground state (20 atoms, 80 k-points, further k-points of its own for the field's response): 2.5 min on 16 vCPUs (AMD EPYC).", "pydefect, finite-size charge corrections, 91 runs: 2 to 6 s each on 4 vCPUs, summing to 4.4 min.", "Its runs, timed or not, include those on the perfect crystal, and the semilocal search for the defect's structures."]}}